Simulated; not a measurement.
{"material": "amorphous Si₀.₈Al₀.₂N₁.₂₇ on 4H-SiC", "family": "amorphous insulators on GaN and silicon carbide", "design": {"channel": "4H-SiC", "host": "Si", "guest": "Al", "share": 0.2, "nitrogen": 1}, "what": "one periodic stack of amorphous Si₀.₈Al₀.₂N₁.₂₇ and 4H-SiC(0001), with two interfaces", "formula": "Al12C120H24N84Si168", "method": "Quenched from the melt with the learned potential PET-MAD, and partly relaxed in r²SCAN with the channel's inner planes held. The barriers use this stack's line-up, HSE06 edges for the channel, and dielectric-dependent PBE0 edges for the vibrating glass. The channel is two mirrored halves, whose backs are capped with hydrogen and face each other across a gap.", "check_against_measurements": {"summary": "Barriers for holes were compared with 18 photoemission values from three groups, mostly of simple oxides on GaN. A change of insulator within one group's values was 0.63 eV off, against 1.03 eV for predicting no change, but among the metal oxides alone it was hardly better than predicting no change. Barriers for electrons failed the same check (1.6 eV off, no better than no change), and oxynitrides, the interface's own dipole and the other properties are unchecked.", "properties": {"barrier for holes": {"bar": "missed, with an error in a change of 0.63 eV, where 0.5 was allowed and predicting no change gives 1.03", "least_change_taken_as_resolved": "0.65 eV"}}, "failed": {"barrier for electrons": "an error in a change of 1.63 eV, against a bar of 0.50 and 1.60 for predicting no change"}}, "known_limit": "Against 12 measured cases on GaN and SiC, ten of this method's conduction edges were within about 0.8 eV, as often high as low. MgO's was about 3 eV too low, and that of an oxide of Al and Ti 1.5 eV too high. So a change in the barrier for electrons between insulators was no better than predicting none.", "caveats": ["By our own rule, a cell is partly crystallised if its cations' strongest Bragg peak is over half a perfect crystal's. Glassy ones have 0.15 to 0.4 of it, and some lie between.", "The hybrid's gaps of these glasses can miss those of real films by about 2 eV either way. Silica's is 9.9 eV against a measured 8.9 (Afanas'ev and Stesmans, 2000), and MgO's barriers on GaN are 2.3 eV for holes and 0.1 for electrons, against a measured 1.2 and 2.8 (Supardan and colleagues, 2019)."], "quench_ps": 13.8, "partly_crystallised": false, "strongest_bragg_peak_of_the_cations": 0.35, "barriers_ev": {"electrons": 2.162, "holes": -0.395}, "r2scan_gap_at_one_k_point_ev": 0.026, "largest_force_left_ev_angstrom": 0.089, "structure_from_learned_potential": {"lattice_angstrom": [[9.228, 5.328, 0.0], [-9.228, 5.328, 0.0], [0.0, 0.0, 46.902]], "sites_fractional": [["Si", 0.9937, 0.4975, 0.5819], ["Si", 0.1569, 0.8278, 0.5865], ["Si", 0.0047, 0.0139, 0.5857], ["Si", 0.1604, 0.3414, 0.5839], ["Si", 0.3398, 0.671, 0.5872], ["Si", 0.3283, 0.1736, 0.5856], ["Si", 0.4952, 0.5041, 0.5834], ["Si", 0.681, 0.841, 0.5842], ["Si", 0.4914, 0.9971, 0.5878], ["Si", 0.6626, 0.3362, 0.5836], ["Si", 0.8305, 0.6664, 0.5815], ["Si", 0.8307, 0.1699, 0.5839], ["C", 0.1689, 0.6676, 0.5722], ["C", 0.326, 0.0006, 0.5734], ["C", 0.1672, 0.1748, 0.5707], ["C", 0.3307, 0.5054, 0.571], ["C", 0.5049, 0.8367, 0.5731], ["C", 0.4963, 0.3356, 0.5707], ["C", 0.6642, 0.6687, 0.57], ["C", 0.8374, 0.008, 0.5698], ["C", 0.6602, 0.1661, 0.5722], ["C", 0.8299, 0.5007, 0.5686], ["C", 0.9987, 0.8395, 0.5719], ["C", 0.9955, 0.3342, 0.5689], ["Si", 0.168, 0.667, 0.5313], ["Si", 0.3323, 0.0001, 0.5319], ["Si", 0.1667, 0.1678, 0.5308], ["Si", 0.3326, 0.5014, 0.5307], ["Si", 0.5008, 0.8343, 0.5317], ["Si", 0.499, 0.3335, 0.5306], ["Si", 0.666, 0.6671, 0.5302], ["Si", 0.8345, 0.0015, 0.5304], ["Si", 0.6647, 0.1656, 0.5313], ["Si", 0.8325, 0.4996, 0.5296], ["Si", 0.0007, 0.8354, 0.5311], ["Si", 0.9993, 0.3329, 0.5298], ["C", 0.1667, 0.5, 0.5173], ["C", 0.3333, 0.8333, 0.5173], ["C", 0.1667, 1.0, 0.5173], ["C", 0.3333, 0.3333, 0.5173], ["C", 0.5, 0.6667, 0.5173], ["C", 0.5, 0.1667, 0.5173], ["C", 0.6667, 0.5, 0.5173], ["C", 0.8333, 0.8333, 0.5173], ["C", 0.6667, 1.0, 0.5173], ["C", 0.8333, 0.3333, 0.5173], ["C", 0.0, 0.6667, 0.5173], ["C", 0.0, 0.1667, 0.5173], ["Si", 0.1667, 0.5, 0.4769], ["Si", 0.3333, 0.8333, 0.4769], ["Si", 0.1667, 1.0, 0.4769], ["Si", 0.3333, 0.3333, 0.4769], ["Si", 0.5, 0.6667, 0.4769], ["Si", 0.5, 0.1667, 0.4769], ["Si", 0.6667, 0.5, 0.4769], ["Si", 0.8333, 0.8333, 0.4769], ["Si", 0.6667, 1.0, 0.4769], ["Si", 0.8333, 0.3333, 0.4769], ["Si", 0.0, 0.6667, 0.4769], ["Si", 0.0, 0.1667, 0.4769], ["C", 0.1667, 0.6667, 0.4635], ["C", 0.3333, 0.0, 0.4635], ["C", 0.1667, 0.1667, 0.4635], ["C", 0.3333, 0.5, 0.4635], ["C", 0.5, 0.8333, 0.4635], ["C", 0.5, 0.3333, 0.4635], ["C", 0.6667, 0.6667, 0.4635], ["C", 0.8333, 0.0, 0.4635], ["C", 0.6667, 0.1667, 0.4635], ["C", 0.8333, 0.5, 0.4635], ["C", 0.0, 0.8333, 0.4635], ["C", 0.0, 0.3333, 0.4635], ["Si", 0.1667, 0.6667, 0.4232], ["Si", 0.3333, 0.0, 0.4232], ["Si", 0.1667, 0.1667, 0.4232], ["Si", 0.3333, 0.5, 0.4232], ["Si", 0.5, 0.8333, 0.4232], ["Si", 0.5, 0.3333, 0.4232], ["Si", 0.6667, 0.6667, 0.4232], ["Si", 0.8333, 0.0, 0.4232], ["Si", 0.6667, 0.1667, 0.4232], ["Si", 0.8333, 0.5, 0.4232], ["Si", 0.0, 0.8333, 0.4232], ["Si", 0.0, 0.3333, 0.4232], ["C", 1.0, 0.5, 0.4099], ["C", 0.1667, 0.8333, 0.4099], ["C", 0.0, 0.0, 0.4099], ["C", 0.1667, 0.3333, 0.4099], ["C", 0.3333, 0.6667, 0.4099], ["C", 0.3333, 0.1667, 0.4099], ["C", 0.5, 0.5, 0.4099], ["C", 0.6667, 0.8333, 0.4099], ["C", 0.5, 1.0, 0.4099], ["C", 0.6667, 0.3333, 0.4099], ["C", 0.8333, 0.6667, 0.4099], ["C", 0.8333, 0.1667, 0.4099], ["Si", 1.0, 0.5, 0.3696], ["Si", 0.1667, 0.8333, 0.3696], ["Si", 0.0, 0.0, 0.3696], ["Si", 0.1667, 0.3333, 0.3696], ["Si", 0.3333, 0.6667, 0.3696], ["Si", 0.3333, 0.1667, 0.3696], ["Si", 0.5, 0.5, 0.3696], ["Si", 0.6667, 0.8333, 0.3696], ["Si", 0.5, 1.0, 0.3696], ["Si", 0.6667, 0.3333, 0.3696], ["Si", 0.8333, 0.6667, 0.3696], ["Si", 0.8333, 0.1667, 0.3696], ["C", 0.1667, 0.6667, 0.3561], ["C", 0.3333, 0.0, 0.3561], ["C", 0.1667, 0.1667, 0.3561], ["C", 0.3333, 0.5, 0.3561], ["C", 0.5, 0.8333, 0.3561], ["C", 0.5, 0.3333, 0.3561], ["C", 0.6667, 0.6667, 0.3561], ["C", 0.8333, 0.0, 0.3561], ["C", 0.6667, 0.1667, 0.3561], ["C", 0.8333, 0.5, 0.3561], ["C", 0.0, 0.8333, 0.3561], ["C", 0.0, 0.3333, 0.3561], ["H", 0.1667, 0.6667, 0.3333], ["H", 0.3333, 0.0, 0.3333], ["H", 0.1667, 0.1667, 0.3333], ["H", 0.3333, 0.5, 0.3333], ["H", 0.5, 0.8333, 0.3333], ["H", 0.5, 0.3333, 0.3333], ["H", 0.6667, 0.6667, 0.3333], ["H", 0.8333, 0.0, 0.3333], ["H", 0.6667, 0.1667, 0.3333], ["H", 0.8333, 0.5, 0.3333], ["H", 0.0, 0.8333, 0.3333], ["H", 0.0, 0.3333, 0.3333], ["Si", 0.0009, 0.5062, 0.9979], ["Si", 0.1721, 0.8324, 0.9998], ["Si", 0.0097, 0.0029, 0.0001], ["Si", 0.17, 0.3353, 0.0065], ["Si", 0.3399, 0.6679, 0.999], ["Si", 0.3401, 0.1666, 0.0004], ["Si", 0.5002, 0.4954, 0.9979], ["Si", 0.677, 0.8386, 0.9985], ["Si", 0.5064, 0.9985, 0.999], ["Si", 0.6656, 0.3338, 0.0016], ["Si", 0.84, 0.671, 0.9974], ["Si", 0.8331, 0.167, 0.9991], ["C", 0.1705, 0.6663, 0.0127], ["C", 0.3378, 0.9986, 0.013], ["C", 0.1728, 0.1693, 0.0137], ["C", 0.3375, 0.5016, 0.0133], ["C", 0.5071, 0.8333, 0.0135], ["C", 0.4998, 0.3338, 0.0145], ["C", 0.6697, 0.6666, 0.0109], ["C", 0.8421, 0.0045, 0.0133], ["C", 0.668, 0.1662, 0.0142], ["C", 0.836, 0.5036, 0.0133], ["C", 0.0056, 0.8342, 0.0136], ["C", 0.002, 0.3368, 0.0117], ["Si", 0.167, 0.667, 0.0532], ["Si", 0.3346, 0.9995, 0.0534], ["Si", 0.1675, 0.1664, 0.0545], ["Si", 0.3352, 0.5013, 0.0542], ["Si", 0.5018, 0.8337, 0.0533], ["Si", 0.5002, 0.3336, 0.054], ["Si", 0.6675, 0.6665, 0.0524], ["Si", 0.8341, 0.0003, 0.0533], ["Si", 0.6662, 0.1656, 0.0537], ["Si", 0.8341, 0.5018, 0.0533], ["Si", 0.0004, 0.8326, 0.0535], ["Si", 0.9992, 0.3341, 0.0538], ["C", 0.1667, 0.5, 0.067], ["C", 0.3333, 0.8333, 0.067], ["C", 0.1667, 1.0, 0.067], ["C", 0.3333, 0.3333, 0.067], ["C", 0.5, 0.6667, 0.067], ["C", 0.5, 0.1667, 0.067], ["C", 0.6667, 0.5, 0.067], ["C", 0.8333, 0.8333, 0.067], ["C", 0.6667, 1.0, 0.067], ["C", 0.8333, 0.3333, 0.067], ["C", 0.0, 0.6667, 0.067], ["C", 0.0, 0.1667, 0.067], ["Si", 0.1667, 0.5, 0.1074], ["Si", 0.3333, 0.8333, 0.1074], ["Si", 0.1667, 1.0, 0.1074], ["Si", 0.3333, 0.3333, 0.1074], ["Si", 0.5, 0.6667, 0.1074], ["Si", 0.5, 0.1667, 0.1074], ["Si", 0.6667, 0.5, 0.1074], ["Si", 0.8333, 0.8333, 0.1074], ["Si", 0.6667, 1.0, 0.1074], ["Si", 0.8333, 0.3333, 0.1074], ["Si", 0.0, 0.6667, 0.1074], ["Si", 0.0, 0.1667, 0.1074], ["C", 0.1667, 0.6667, 0.1208], ["C", 0.3333, 0.0, 0.1208], ["C", 0.1667, 0.1667, 0.1208], ["C", 0.3333, 0.5, 0.1208], ["C", 0.5, 0.8333, 0.1208], ["C", 0.5, 0.3333, 0.1208], ["C", 0.6667, 0.6667, 0.1208], ["C", 0.8333, 0.0, 0.1208], ["C", 0.6667, 0.1667, 0.1208], ["C", 0.8333, 0.5, 0.1208], ["C", 0.0, 0.8333, 0.1208], ["C", 0.0, 0.3333, 0.1208], ["Si", 0.1667, 0.6667, 0.1611], ["Si", 0.3333, 0.0, 0.1611], ["Si", 0.1667, 0.1667, 0.1611], ["Si", 0.3333, 0.5, 0.1611], ["Si", 0.5, 0.8333, 0.1611], ["Si", 0.5, 0.3333, 0.1611], ["Si", 0.6667, 0.6667, 0.1611], ["Si", 0.8333, 0.0, 0.1611], ["Si", 0.6667, 0.1667, 0.1611], ["Si", 0.8333, 0.5, 0.1611], ["Si", 0.0, 0.8333, 0.1611], ["Si", 0.0, 0.3333, 0.1611], ["C", 1.0, 0.5, 0.1744], ["C", 0.1667, 0.8333, 0.1744], ["C", 0.0, 0.0, 0.1744], ["C", 0.1667, 0.3333, 0.1744], ["C", 0.3333, 0.6667, 0.1744], ["C", 0.3333, 0.1667, 0.1744], ["C", 0.5, 0.5, 0.1744], ["C", 0.6667, 0.8333, 0.1744], ["C", 0.5, 1.0, 0.1744], ["C", 0.6667, 0.3333, 0.1744], ["C", 0.8333, 0.6667, 0.1744], ["C", 0.8333, 0.1667, 0.1744], ["Si", 1.0, 0.5, 0.2147], ["Si", 0.1667, 0.8333, 0.2147], ["Si", 0.0, 0.0, 0.2147], ["Si", 0.1667, 0.3333, 0.2147], ["Si", 0.3333, 0.6667, 0.2147], ["Si", 0.3333, 0.1667, 0.2147], ["Si", 0.5, 0.5, 0.2147], ["Si", 0.6667, 0.8333, 0.2147], ["Si", 0.5, 1.0, 0.2147], ["Si", 0.6667, 0.3333, 0.2147], ["Si", 0.8333, 0.6667, 0.2147], ["Si", 0.8333, 0.1667, 0.2147], ["C", 0.1667, 0.6667, 0.2282], ["C", 0.3333, 0.0, 0.2282], ["C", 0.1667, 0.1667, 0.2282], ["C", 0.3333, 0.5, 0.2282], ["C", 0.5, 0.8333, 0.2282], ["C", 0.5, 0.3333, 0.2282], ["C", 0.6667, 0.6667, 0.2282], ["C", 0.8333, 0.0, 0.2282], ["C", 0.6667, 0.1667, 0.2282], ["C", 0.8333, 0.5, 0.2282], ["C", 0.0, 0.8333, 0.2282], ["C", 0.0, 0.3333, 0.2282], ["H", 0.1667, 0.6667, 0.251], ["H", 0.3333, 0.0, 0.251], ["H", 0.1667, 0.1667, 0.251], ["H", 0.3333, 0.5, 0.251], ["H", 0.5, 0.8333, 0.251], ["H", 0.5, 0.3333, 0.251], ["H", 0.6667, 0.6667, 0.251], ["H", 0.8333, 0.0, 0.251], ["H", 0.6667, 0.1667, 0.251], ["H", 0.8333, 0.5, 0.251], ["H", 0.0, 0.8333, 0.251], ["H", 0.0, 0.3333, 0.251], ["Al", 0.4229, 0.5733, 0.9384], ["N", 0.3333, 0.3305, 0.7174], ["N", 0.1361, 0.2001, 0.8831], ["N", 0.3465, 0.8123, 0.9124], ["N", 0.368, 0.689, 0.6266], ["Si", 0.3426, 0.5753, 0.8337], ["N", 0.6465, 0.6746, 0.6598], ["N", 0.9454, 0.83, 0.6623], ["N", 0.4374, 0.5882, 0.8032], ["N", 0.3876, 0.0895, 0.6928], ["Si", 0.183, 0.3812, 0.8832], ["Si", 0.7781, 0.2364, 0.7973], ["Si", 0.1587, 0.1331, 0.8481], ["N", 0.732, 0.9023, 0.8565], ["N", 0.3505, 0.1826, 0.8441], ["N", 0.1411, 0.3476, 0.6205], ["N", 0.9545, 0.4644, 0.6171], ["N", 0.0306, 0.4054, 0.877], ["Si", 0.3197, 0.7962, 0.8436], ["N", 0.0394, 0.03, 0.7088], ["Si", 0.5616, 0.5311, 0.7969], ["N", 0.1431, 0.5253, 0.7667], ["N", 0.5875, 0.4774, 0.8296], ["N", 0.7667, 0.3317, 0.9109], ["Si", 0.8515, 0.0273, 0.6345], ["N", 0.9507, 0.3407, 0.6703], ["N", 0.4985, 0.1435, 0.7478], ["Si", 0.6819, 0.0105, 0.9484], ["N", 0.0217, 0.0552, 0.6224], ["N", 0.2202, 0.7886, 0.6719], ["Al", 0.2482, 0.1349, 0.7106], ["Si", 0.1722, 0.2148, 0.636], ["N", 0.8963, 0.8736, 0.8097], ["Si", 0.498, 0.3545, 0.6328], ["Si", 0.3217, 0.0031, 0.7576], ["N", 0.65, 0.3334, 0.9661], ["Si", 0.8887, 0.4409, 0.6904], ["N", 0.1863, 0.9972, 0.9133], ["N", 0.3285, 0.2101, 0.6225], ["Si", 0.9254, 0.0483, 0.801], ["N", 0.848, 0.4716, 0.8609], ["Si", 0.0544, 0.0256, 0.8971], ["N", 0.7386, 0.0699, 0.7225], ["N", 0.8308, 0.0126, 0.6712], ["N", 0.9927, 0.6445, 0.909], ["Si", 0.3, 0.803, 0.6389], ["Al", 0.3384, 0.6025, 0.7731], ["Si", 0.1919, 0.0099, 0.949], ["Al", 0.3415, 0.8953, 0.7026], ["N", 0.5306, 0.3738, 0.6682], ["N", 0.8889, 0.9116, 0.9131], ["N", 0.2581, 0.8414, 0.7394], ["Si", 0.9988, 0.6655, 0.9452], ["N", 0.0362, 0.9556, 0.8626], ["Al", 0.0586, 0.7003, 0.7471], ["N", 0.2117, 0.0666, 0.7479], ["N", 0.0718, 0.1539, 0.8207], ["Si", 0.8606, 0.8576, 0.8462], ["N", 0.8395, 0.1693, 0.6207], ["Si", 0.3881, 0.6868, 0.8964], ["Si", 0.467, 0.4484, 0.7391], ["N", 0.2257, 0.6396, 0.8196], ["Si", 0.7177, 0.5217, 0.8564], ["N", 0.4824, 0.5005, 0.6199], ["Si", 0.8832, 0.1597, 0.7459], ["Si", 0.4412, 0.368, 0.852], ["N", 0.1839, 0.8327, 0.9608], ["Si", 0.4015, 0.6537, 0.7096], ["Si", 0.4992, 0.2299, 0.7786], ["N", 0.3064, 0.4209, 0.8528], ["N", 0.8137, 0.1727, 0.9633], ["N", 0.453, 0.6098, 0.742], ["N", 0.6947, 0.0242, 0.9125], ["Al", 0.7383, 0.6987, 0.7397], ["N", 0.8301, 0.6487, 0.6174], ["Si", 0.8263, 0.498, 0.6318], ["Al", 0.3243, 0.9577, 0.8938], ["Si", 0.5803, 0.537, 0.6848], ["N", 0.979, 0.5348, 0.721], ["N", 0.5457, 0.7116, 0.9119], ["Si", 0.2593, 0.3944, 0.6936], ["Si", 0.8973, 0.3473, 0.8499], ["N", 0.8329, 0.7001, 0.86], ["Si", 0.8697, 0.8673, 0.9481], ["N", 0.8123, 0.2551, 0.7623], ["N", 0.2161, 0.8414, 0.8625], ["Si", 0.0652, 0.5486, 0.7986], ["N", 0.4733, 0.4636, 0.9619], ["Si", 0.979, 0.3377, 0.635], ["N", 0.7415, 0.8586, 0.6193], ["Si", 0.54, 0.2459, 0.6884], ["Si", 0.0514, 0.7469, 0.6573], ["Si", 0.901, 0.9105, 0.6891], ["N", 0.1482, 0.7946, 0.6228], ["N", 0.4846, 0.3837, 0.7724], ["N", 0.1622, 0.2484, 0.6712], ["N", 0.0189, 0.2823, 0.7248], ["Si", 0.6795, 0.0144, 0.8399], ["N", 0.9999, 0.6595, 0.7874], ["Si", 0.9272, 0.4779, 0.8934], ["Al", 0.0256, 0.7682, 0.8738], ["N", 0.9343, 0.3782, 0.8142], ["Al", 0.8083, 0.3355, 0.9498], ["N", 0.4868, 0.8333, 0.6991], ["N", 0.5082, 0.1282, 0.8954], ["N", 0.4843, 0.9653, 0.8362], ["N", 0.3524, 0.0609, 0.7929], ["Al", 0.9743, 0.1977, 0.6893], ["N", 0.8685, 0.7055, 0.96], ["N", 0.5089, 0.9726, 0.9623], ["N", 0.6262, 0.5277, 0.7187], ["N", 0.7524, 0.8233, 0.7109], ["N", 0.8992, 0.5651, 0.6647], ["N", 0.3949, 0.7048, 0.8602], ["N", 0.7181, 0.8732, 0.9622], ["Si", 0.4724, 0.6188, 0.6441], ["N", 0.6141, 0.2346, 0.8064], ["N", 0.4162, 0.5459, 0.679], ["N", 0.9449, 0.8015, 0.7504], ["Si", 0.4978, 0.3198, 0.9506], ["N", 0.2224, 0.5255, 0.7076], ["N", 0.7126, 0.6462, 0.7786], ["N", 0.6544, 0.356, 0.6205], ["N", 0.7079, 0.3061, 0.6999], ["Al", 0.7072, 0.8686, 0.8967], ["Si", 0.8938, 0.7404, 0.7865], ["N", 0.34, 0.1596, 0.9636], ["N", 0.7518, 0.1758, 0.8596], ["N", 0.5698, 0.419, 0.8797], ["Si", 0.4476, 0.1005, 0.824], ["Si", 0.6813, 0.1518, 0.894], ["N", 0.7744, 0.0746, 0.8083], ["Si", 0.354, 0.8184, 0.948], ["Si", 0.7949, 0.7528, 0.6394], ["N", 0.9772, 0.5104, 0.9617], ["Si", 0.6742, 0.9235, 0.7024], ["Si", 0.0322, 0.9881, 0.7448], ["N", 0.9404, 0.0581, 0.7643], ["N", 0.3468, 0.6674, 0.9631], ["Si", 0.0828, 0.4611, 0.7323], ["Al", 0.6751, 0.1959, 0.7334], ["N", 0.0349, 0.0005, 0.9638], ["Si", 0.5693, 0.3041, 0.9048], ["N", 0.2818, 0.5054, 0.9088]]}, "structure_after_r2scan": {"lattice_angstrom": [[9.228, 5.328, 0.0], [-9.228, 5.328, 0.0], [0.0, 0.0, 46.902]], "sites_fractional": [["Si", 0.9914, 0.4946, 0.5821], ["Si", 0.1556, 0.8233, 0.5876], ["Si", 0.0034, 0.0101, 0.5855], ["Si", 0.1591, 0.3389, 0.5841], ["Si", 0.3367, 0.6684, 0.5871], ["Si", 0.3262, 0.1716, 0.5856], ["Si", 0.4938, 0.5015, 0.5837], ["Si", 0.6801, 0.8375, 0.5846], ["Si", 0.4988, 0.0018, 0.5824], ["Si", 0.6613, 0.3354, 0.5833], ["Si", 0.8295, 0.6644, 0.582], ["Si", 0.8316, 0.167, 0.5837], ["C", 0.1672, 0.6655, 0.5725], ["C", 0.3256, 0.9981, 0.5741], ["C", 0.1657, 0.1724, 0.5705], ["C", 0.33, 0.504, 0.5712], ["C", 0.504, 0.8342, 0.5733], ["C", 0.4946, 0.3333, 0.5706], ["C", 0.6631, 0.6661, 0.5702], ["C", 0.8356, 0.004, 0.5698], ["C", 0.6647, 0.1691, 0.5711], ["C", 0.8291, 0.4996, 0.5687], ["C", 0.9989, 0.8367, 0.5723], ["C", 0.9951, 0.3326, 0.5689], ["Si", 0.1675, 0.6663, 0.5313], ["Si", 0.3317, 0.9995, 0.5315], ["Si", 0.1664, 0.1677, 0.5307], ["Si", 0.3323, 0.501, 0.5308], ["Si", 0.5009, 0.8333, 0.5312], ["Si", 0.4987, 0.3333, 0.5306], ["Si", 0.6659, 0.6666, 0.5304], ["Si", 0.8344, 0.0009, 0.5304], ["Si", 0.6664, 0.167, 0.5304], ["Si", 0.8322, 0.4995, 0.5296], ["Si", 0.0006, 0.8347, 0.5313], ["Si", 0.9992, 0.3326, 0.5298], ["C", 0.1667, 0.5, 0.5173], ["C", 0.3333, 0.8333, 0.5173], ["C", 0.1667, 1.0, 0.5173], ["C", 0.3333, 0.3333, 0.5173], ["C", 0.5, 0.6667, 0.5173], ["C", 0.5, 0.1667, 0.5173], ["C", 0.6667, 0.5, 0.5173], ["C", 0.8333, 0.8333, 0.5173], ["C", 0.6667, 1.0, 0.5173], ["C", 0.8333, 0.3333, 0.5173], ["C", 0.0, 0.6667, 0.5173], ["C", 0.0, 0.1667, 0.5173], ["Si", 0.1667, 0.5, 0.4769], ["Si", 0.3333, 0.8333, 0.4769], ["Si", 0.1667, 1.0, 0.4769], ["Si", 0.3333, 0.3333, 0.4769], ["Si", 0.5, 0.6667, 0.4769], ["Si", 0.5, 0.1667, 0.4769], ["Si", 0.6667, 0.5, 0.4769], ["Si", 0.8333, 0.8333, 0.4769], ["Si", 0.6667, 1.0, 0.4769], ["Si", 0.8333, 0.3333, 0.4769], ["Si", 0.0, 0.6667, 0.4769], ["Si", 0.0, 0.1667, 0.4769], ["C", 0.1667, 0.6667, 0.4635], ["C", 0.3333, 0.0, 0.4635], ["C", 0.1667, 0.1667, 0.4635], ["C", 0.3333, 0.5, 0.4635], ["C", 0.5, 0.8333, 0.4635], ["C", 0.5, 0.3333, 0.4635], ["C", 0.6667, 0.6667, 0.4635], ["C", 0.8333, 0.0, 0.4635], ["C", 0.6667, 0.1667, 0.4635], ["C", 0.8333, 0.5, 0.4635], ["C", 0.0, 0.8333, 0.4635], ["C", 0.0, 0.3333, 0.4635], ["Si", 0.1667, 0.6667, 0.4232], ["Si", 0.3333, 0.0, 0.4232], ["Si", 0.1667, 0.1667, 0.4232], ["Si", 0.3333, 0.5, 0.4232], ["Si", 0.5, 0.8333, 0.4232], ["Si", 0.5, 0.3333, 0.4232], ["Si", 0.6667, 0.6667, 0.4232], ["Si", 0.8333, 0.0, 0.4232], ["Si", 0.6667, 0.1667, 0.4232], ["Si", 0.8333, 0.5, 0.4232], ["Si", 0.0, 0.8333, 0.4232], ["Si", 0.0, 0.3333, 0.4232], ["C", 1.0, 0.5, 0.4099], ["C", 0.1667, 0.8333, 0.4099], ["C", 0.0, 0.0, 0.4099], ["C", 0.1667, 0.3333, 0.4099], ["C", 0.3333, 0.6667, 0.4099], ["C", 0.3333, 0.1667, 0.4099], ["C", 0.5, 0.5, 0.4099], ["C", 0.6667, 0.8333, 0.4099], ["C", 0.5, 1.0, 0.4099], ["C", 0.6667, 0.3333, 0.4099], ["C", 0.8333, 0.6667, 0.4099], ["C", 0.8333, 0.1667, 0.4099], ["Si", 1.0, 0.5, 0.3696], ["Si", 0.1667, 0.8333, 0.3696], ["Si", 0.0, 0.0, 0.3696], ["Si", 0.1667, 0.3333, 0.3696], ["Si", 0.3333, 0.6667, 0.3696], ["Si", 0.3333, 0.1667, 0.3696], ["Si", 0.5, 0.5, 0.3696], ["Si", 0.6667, 0.8333, 0.3696], ["Si", 0.5, 1.0, 0.3696], ["Si", 0.6667, 0.3333, 0.3696], ["Si", 0.8333, 0.6667, 0.3696], ["Si", 0.8333, 0.1667, 0.3696], ["C", 0.1667, 0.6667, 0.3561], ["C", 0.3333, 0.0, 0.3561], ["C", 0.1667, 0.1667, 0.3561], ["C", 0.3333, 0.5, 0.3561], ["C", 0.5, 0.8333, 0.3561], ["C", 0.5, 0.3333, 0.3561], ["C", 0.6667, 0.6667, 0.3561], ["C", 0.8333, 0.0, 0.3561], ["C", 0.6667, 0.1667, 0.3561], ["C", 0.8333, 0.5, 0.3561], ["C", 0.0, 0.8333, 0.3561], ["C", 0.0, 0.3333, 0.3561], ["H", 0.1667, 0.6667, 0.3333], ["H", 0.3333, 0.0, 0.3333], ["H", 0.1667, 0.1667, 0.3333], ["H", 0.3333, 0.5, 0.3333], ["H", 0.5, 0.8333, 0.3333], ["H", 0.5, 0.3333, 0.3333], ["H", 0.6667, 0.6667, 0.3333], ["H", 0.8333, 0.0, 0.3333], ["H", 0.6667, 0.1667, 0.3333], ["H", 0.8333, 0.5, 0.3333], ["H", 0.0, 0.8333, 0.3333], ["H", 0.0, 0.3333, 0.3333], ["Si", 0.9988, 0.5022, 0.9981], ["Si", 0.1697, 0.8289, 1.0], ["Si", 0.0075, 0.0, 0.0001], ["Si", 0.1686, 0.333, 0.0065], ["Si", 0.3376, 0.6642, 0.9994], ["Si", 0.3375, 0.1633, 0.0005], ["Si", 0.4978, 0.4921, 0.9982], ["Si", 0.6749, 0.8352, 0.9988], ["Si", 0.5038, 0.9952, 0.9992], ["Si", 0.6632, 0.3314, 0.0016], ["Si", 0.8379, 0.6675, 0.9977], ["Si", 0.8308, 0.164, 0.9993], ["C", 0.1686, 0.6634, 0.0128], ["C", 0.3355, 0.9958, 0.0131], ["C", 0.1707, 0.1668, 0.0136], ["C", 0.3361, 0.499, 0.0136], ["C", 0.5051, 0.8307, 0.0135], ["C", 0.4978, 0.3309, 0.0146], ["C", 0.6677, 0.6636, 0.011], ["C", 0.84, 0.0018, 0.0133], ["C", 0.6662, 0.1641, 0.0142], ["C", 0.8343, 0.5006, 0.0134], ["C", 0.0036, 0.8316, 0.0136], ["C", 0.0002, 0.3338, 0.0118], ["Si", 0.1665, 0.6664, 0.0532], ["Si", 0.3343, 0.999, 0.0534], ["Si", 0.1672, 0.1663, 0.0545], ["Si", 0.3346, 0.5007, 0.0542], ["Si", 0.5014, 0.8332, 0.0533], ["Si", 0.4997, 0.333, 0.054], ["Si", 0.6671, 0.6658, 0.0525], ["Si", 0.8339, 0.0, 0.0533], ["Si", 0.6656, 0.1651, 0.0536], ["Si", 0.8337, 0.5013, 0.0533], ["Si", 0.0, 0.8321, 0.0535], ["Si", 0.9992, 0.3336, 0.0538], ["C", 0.1667, 0.5, 0.067], ["C", 0.3333, 0.8333, 0.067], ["C", 0.1667, 1.0, 0.067], ["C", 0.3333, 0.3333, 0.067], ["C", 0.5, 0.6667, 0.067], ["C", 0.5, 0.1667, 0.067], ["C", 0.6667, 0.5, 0.067], ["C", 0.8333, 0.8333, 0.067], ["C", 0.6667, 1.0, 0.067], ["C", 0.8333, 0.3333, 0.067], ["C", 0.0, 0.6667, 0.067], ["C", 0.0, 0.1667, 0.067], ["Si", 0.1667, 0.5, 0.1074], ["Si", 0.3333, 0.8333, 0.1074], ["Si", 0.1667, 1.0, 0.1074], ["Si", 0.3333, 0.3333, 0.1074], ["Si", 0.5, 0.6667, 0.1074], ["Si", 0.5, 0.1667, 0.1074], ["Si", 0.6667, 0.5, 0.1074], ["Si", 0.8333, 0.8333, 0.1074], ["Si", 0.6667, 1.0, 0.1074], ["Si", 0.8333, 0.3333, 0.1074], ["Si", 0.0, 0.6667, 0.1074], ["Si", 0.0, 0.1667, 0.1074], ["C", 0.1667, 0.6667, 0.1208], ["C", 0.3333, 0.0, 0.1208], ["C", 0.1667, 0.1667, 0.1208], ["C", 0.3333, 0.5, 0.1208], ["C", 0.5, 0.8333, 0.1208], ["C", 0.5, 0.3333, 0.1208], ["C", 0.6667, 0.6667, 0.1208], ["C", 0.8333, 0.0, 0.1208], ["C", 0.6667, 0.1667, 0.1208], ["C", 0.8333, 0.5, 0.1208], ["C", 0.0, 0.8333, 0.1208], ["C", 0.0, 0.3333, 0.1208], ["Si", 0.1667, 0.6667, 0.1611], ["Si", 0.3333, 0.0, 0.1611], ["Si", 0.1667, 0.1667, 0.1611], ["Si", 0.3333, 0.5, 0.1611], ["Si", 0.5, 0.8333, 0.1611], ["Si", 0.5, 0.3333, 0.1611], ["Si", 0.6667, 0.6667, 0.1611], ["Si", 0.8333, 0.0, 0.1611], ["Si", 0.6667, 0.1667, 0.1611], ["Si", 0.8333, 0.5, 0.1611], ["Si", 0.0, 0.8333, 0.1611], ["Si", 0.0, 0.3333, 0.1611], ["C", 1.0, 0.5, 0.1744], ["C", 0.1667, 0.8333, 0.1744], ["C", 0.0, 0.0, 0.1744], ["C", 0.1667, 0.3333, 0.1744], ["C", 0.3333, 0.6667, 0.1744], ["C", 0.3333, 0.1667, 0.1744], ["C", 0.5, 0.5, 0.1744], ["C", 0.6667, 0.8333, 0.1744], ["C", 0.5, 1.0, 0.1744], ["C", 0.6667, 0.3333, 0.1744], ["C", 0.8333, 0.6667, 0.1744], ["C", 0.8333, 0.1667, 0.1744], ["Si", 1.0, 0.5, 0.2147], ["Si", 0.1667, 0.8333, 0.2147], ["Si", 0.0, 0.0, 0.2147], ["Si", 0.1667, 0.3333, 0.2147], ["Si", 0.3333, 0.6667, 0.2147], ["Si", 0.3333, 0.1667, 0.2147], ["Si", 0.5, 0.5, 0.2147], ["Si", 0.6667, 0.8333, 0.2147], ["Si", 0.5, 1.0, 0.2147], ["Si", 0.6667, 0.3333, 0.2147], ["Si", 0.8333, 0.6667, 0.2147], ["Si", 0.8333, 0.1667, 0.2147], ["C", 0.1667, 0.6667, 0.2282], ["C", 0.3333, 0.0, 0.2282], ["C", 0.1667, 0.1667, 0.2282], ["C", 0.3333, 0.5, 0.2282], ["C", 0.5, 0.8333, 0.2282], ["C", 0.5, 0.3333, 0.2282], ["C", 0.6667, 0.6667, 0.2282], ["C", 0.8333, 0.0, 0.2282], ["C", 0.6667, 0.1667, 0.2282], ["C", 0.8333, 0.5, 0.2282], ["C", 0.0, 0.8333, 0.2282], ["C", 0.0, 0.3333, 0.2282], ["H", 0.1667, 0.6667, 0.251], ["H", 0.3333, 0.0, 0.251], ["H", 0.1667, 0.1667, 0.251], ["H", 0.3333, 0.5, 0.251], ["H", 0.5, 0.8333, 0.251], ["H", 0.5, 0.3333, 0.251], ["H", 0.6667, 0.6667, 0.251], ["H", 0.8333, 0.0, 0.251], ["H", 0.6667, 0.1667, 0.251], ["H", 0.8333, 0.5, 0.251], ["H", 0.0, 0.8333, 0.251], ["H", 0.0, 0.3333, 0.251], ["Al", 0.4148, 0.5652, 0.9393], ["N", 0.3269, 0.313, 0.7178], ["N", 0.126, 0.1867, 0.8834], ["N", 0.3381, 0.8009, 0.9126], ["N", 0.3613, 0.6819, 0.6278], ["Si", 0.3321, 0.5609, 0.8339], ["N", 0.6385, 0.6622, 0.6606], ["N", 0.9349, 0.8229, 0.663], ["N", 0.4263, 0.5724, 0.8036], ["N", 0.3758, 0.0699, 0.6931], ["Si", 0.1729, 0.3674, 0.8832], ["Si", 0.7694, 0.2224, 0.7979], ["Si", 0.1519, 0.1192, 0.8488], ["N", 0.723, 0.8874, 0.8568], ["N", 0.3428, 0.1702, 0.845], ["N", 0.1363, 0.3409, 0.6206], ["N", 0.9506, 0.4608, 0.6173], ["N", 0.022, 0.3931, 0.8777], ["Si", 0.3105, 0.7826, 0.8435], ["N", 0.0368, 0.0107, 0.7096], ["Si", 0.5521, 0.5185, 0.7975], ["N", 0.1298, 0.5061, 0.7667], ["N", 0.5785, 0.4647, 0.83], ["N", 0.7576, 0.3196, 0.9109], ["Si", 0.849, 0.0215, 0.6348], ["N", 0.9437, 0.3369, 0.6696], ["N", 0.4861, 0.1322, 0.7489], ["Si", 0.6782, 0.0038, 0.9488], ["N", 0.0178, 0.0483, 0.6221], ["N", 0.1934, 0.7588, 0.6752], ["Al", 0.2409, 0.1166, 0.7123], ["Si", 0.1664, 0.2063, 0.636], ["N", 0.8893, 0.8621, 0.81], ["Si", 0.4924, 0.3452, 0.6331], ["Si", 0.3123, 0.9893, 0.7592], ["N", 0.6468, 0.3303, 0.966], ["Si", 0.8757, 0.4274, 0.6908], ["N", 0.1805, 0.9867, 0.9134], ["N", 0.3234, 0.2039, 0.6224], ["Si", 0.9128, 0.0343, 0.801], ["N", 0.8388, 0.4572, 0.8609], ["Si", 0.0471, 0.0122, 0.8974], ["N", 0.7094, 0.0445, 0.7263], ["N", 0.8336, 0.0123, 0.6712], ["N", 0.9842, 0.6329, 0.9088], ["Si", 0.2584, 0.7485, 0.6431], ["Al", 0.324, 0.5817, 0.7737], ["Si", 0.1885, 0.0029, 0.9491], ["Al", 0.3269, 0.8767, 0.7044], ["N", 0.5222, 0.3588, 0.6686], ["N", 0.8818, 0.9006, 0.9133], ["N", 0.2477, 0.8267, 0.7413], ["Si", 0.9937, 0.6573, 0.9451], ["N", 0.0287, 0.9419, 0.863], ["Al", 0.0479, 0.6834, 0.7479], ["N", 0.201, 0.0517, 0.7502], ["N", 0.063, 0.1339, 0.8207], ["Si", 0.8526, 0.8443, 0.8467], ["N", 0.8362, 0.1629, 0.6205], ["Si", 0.3784, 0.677, 0.8964], ["Si", 0.4593, 0.4338, 0.7397], ["N", 0.2162, 0.6247, 0.8194], ["Si", 0.7093, 0.5087, 0.8565], ["N", 0.4771, 0.4925, 0.6203], ["Si", 0.8662, 0.1423, 0.7464], ["Si", 0.4337, 0.3559, 0.8526], ["N", 0.1812, 0.827, 0.9608], ["Si", 0.385, 0.631, 0.7106], ["Si", 0.4908, 0.2182, 0.7798], ["N", 0.2958, 0.406, 0.8531], ["N", 0.8092, 0.167, 0.9633], ["N", 0.4393, 0.5918, 0.7427], ["N", 0.6889, 0.0141, 0.9128], ["Al", 0.733, 0.686, 0.7402], ["N", 0.8248, 0.6424, 0.6179], ["Si", 0.8184, 0.4896, 0.632], ["Al", 0.3167, 0.9464, 0.8935], ["Si", 0.5728, 0.5226, 0.6854], ["N", 0.9676, 0.5204, 0.7213], ["N", 0.5365, 0.7029, 0.912], ["Si", 0.2518, 0.376, 0.6941], ["Si", 0.8884, 0.3326, 0.8504], ["N", 0.8265, 0.6865, 0.8599], ["Si", 0.8658, 0.8598, 0.9484], ["N", 0.8027, 0.2446, 0.763], ["N", 0.2077, 0.8289, 0.8624], ["Si", 0.0546, 0.5316, 0.7988], ["N", 0.4675, 0.4573, 0.9621], ["Si", 0.9736, 0.3321, 0.6346], ["N", 0.7351, 0.8518, 0.62], ["Si", 0.5283, 0.2279, 0.6887], ["Si", 0.0312, 0.734, 0.6592], ["Si", 0.8926, 0.9067, 0.6898], ["N", 0.1429, 0.7843, 0.6244], ["N", 0.4779, 0.3719, 0.7732], ["N", 0.1534, 0.2373, 0.6711], ["N", 0.9964, 0.2612, 0.7241], ["Si", 0.6704, 0.9998, 0.8402], ["N", 0.9881, 0.6418, 0.788], ["Si", 0.9175, 0.4655, 0.8935], ["Al", 0.0173, 0.7535, 0.8736], ["N", 0.9272, 0.3617, 0.8148], ["Al", 0.8032, 0.3288, 0.9499], ["N", 0.4665, 0.81, 0.7004], ["N", 0.5007, 0.1164, 0.8955], ["N", 0.4769, 0.9513, 0.8369], ["N", 0.3445, 0.0471, 0.7944], ["Al", 0.9673, 0.1947, 0.6875], ["N", 0.8659, 0.6995, 0.9602], ["N", 0.5048, 0.9662, 0.9623], ["N", 0.619, 0.5158, 0.7194], ["N", 0.7444, 0.8136, 0.712], ["N", 0.8818, 0.5528, 0.6655], ["N", 0.3826, 0.6891, 0.8605], ["N", 0.7151, 0.8675, 0.9623], ["Si", 0.4671, 0.6067, 0.6452], ["N", 0.6051, 0.2202, 0.8072], ["N", 0.4069, 0.5301, 0.6796], ["N", 0.9363, 0.7867, 0.751], ["Si", 0.4926, 0.3138, 0.9508], ["N", 0.2084, 0.5016, 0.7083], ["N", 0.7042, 0.6361, 0.7794], ["N", 0.6489, 0.3487, 0.6203], ["N", 0.6965, 0.2875, 0.7001], ["Al", 0.7028, 0.8607, 0.8969], ["Si", 0.886, 0.726, 0.7869], ["N", 0.3361, 0.1537, 0.9636], ["N", 0.7446, 0.1613, 0.86], ["N", 0.5629, 0.406, 0.8801], ["Si", 0.4404, 0.0877, 0.8255], ["Si", 0.6734, 0.1399, 0.894], ["N", 0.7637, 0.0595, 0.8085], ["Si", 0.349, 0.8124, 0.9483], ["Si", 0.7858, 0.7439, 0.6401], ["N", 0.9737, 0.5034, 0.9616], ["Si", 0.6487, 0.898, 0.7076], ["Si", 0.0212, 0.9734, 0.7456], ["N", 0.9292, 0.0446, 0.7644], ["N", 0.342, 0.6612, 0.9633], ["Si", 0.0667, 0.441, 0.7324], ["Al", 0.662, 0.184, 0.7347], ["N", 0.0317, 0.9944, 0.9636], ["Si", 0.5618, 0.2917, 0.9053], ["N", 0.2772, 0.4943, 0.9088]]}, "definitions": "The barrier for holes is the channel's valence edge less the insulator's, and that for electrons is the insulator's conduction edge less the channel's. By our own rule, the glass's valence edge passes over one filled level for every 20 anions, which in oxides usually puts it 0.2 to 0.7 eV under the highest, and with nitrogen can put it further. Its conduction edge passes over up to as many empty levels that are spread over fewer than ten atoms.", "run_times": ["r²SCAN and HSE06 on the channel's crystal (8 atoms): 8 s on 16 vCPUs (Intel Xeon).", "melt, quench and vibrations of the glass with PET-MAD, 6 runs (136 atoms): 3,605 to 3,691 s each on 4 vCPUs (AMD EPYC).", "r²SCAN relaxation of the glass in the DFT code, 5 runs (136 atoms): 85 to 642 s each on 16 vCPUs (AMD EPYC, Intel Xeon).", "levels of the glass in the DFT code, once with HSE06 and twice with dielectric-dependent PBE0, 5 runs (136 atoms): 170 to 253 s each on 16 vCPUs (AMD EPYC).", "r²SCAN relaxation of the glass in the DFT code, with no result: 170 s on 16 vCPUs (AMD EPYC).", "melt and quench of the insulator on the channel with PET-MAD, 10 runs (312 atoms): 1,284 to 2,610 s each on 16 vCPUs (AMD EPYC).", "r²SCAN relaxation of the stack in the DFT code, 10 runs (408 atoms): 209 to 476 s each on 16 vCPUs (AMD EPYC, Intel Xeon)."]}